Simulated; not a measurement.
{"stack_from_the_bottom_up": "Mo-terminated Mo3Si(001) | about 3 O atoms per nm² | Mo2Si-terminated Mo3Si(001)", "subject": "The electrical resistance and the adhesion of a join that holds foreign atoms, such as an etch, a precursor or the air leaves, as at the floor of a via in a chip's wiring.", "series": ["Conductors on both sides of about 3 O atoms per nm² (what changes is the conductor)", "O between two crystals of Mo-terminated Mo3Si(001) (what changes is its amount)"], "method": {"structure": "Plane-wave PAW r²SCAN in our DFT code, at 0 K, with a smooth cutoff centred on 540 eV and no spin–orbit coupling. The slab has 110 atoms and 72 Å², with vacuum beyond it and a dipole correction. Its crystals share one plane lattice, at which each bulk was relaxed along the normal. Each lead's outer planes keep that bulk's spacing, and the upper ones move as one block. The rest was relaxed with 12 k-points in the plane and 0.2 eV of Gaussian smearing, without spin.", "search": "The learned potentials PET-MAD-XS and PET-MAD proposed forms, in 990 relaxations and short anneals. Those varied each crystal's translation and twin, the foreign atoms' places, those of a compound's unlike atoms, and the number of each lead's atoms at its face (by whole formula units), which come from or go to its bulk. 4 of 4 independent searches ended within 0.01 J/m² of PET-MAD's lowest. r²SCAN relaxed 12 forms, and the lowest that kept both leads' crystals whole is given. The faces, their orientation and the repeat were chosen, and the foreign atoms were kept at the join and from forming a gas's molecules, so their loss wasn't tried.", "resistance": "Landauer transmission at zero bias between two semi-infinite perfect crystals, from plane-wave PAW DFT in our DFT code, in r²SCAN, PBEsol and LAK (the meta-GGA of Lebeda, Aschebrock and Kümmel), all on one structure. The junction's potential comes from a slab of 242 atoms, with about 15 Å or more of each crystal, k-points that span 38 Å or more, a Gaussian smearing of 0.1 eV and no search for lower electronic states. Each crystal's potential comes from a bulk run of its own. The plane waves fade out smoothly around 540 eV in r²SCAN, 510 eV in PBEsol and 570 eV in LAK. The conductance per area, G, is averaged over the electrons' energies at 300 K, with the atoms at rest, and is summed over 72 inequivalent k-points in r²SCAN, on a fixed mesh of 14×10. With G₁ and G₂ the perfect crystals' ballistic conductances, the specific resistance is 1/G − (1/G₁ + 1/G₂)/2, a formula that takes the arriving electrons' directions to be randomised. 1 fΩ m² is 10⁻¹⁵ Ω m².", "adhesion": "The work of separation is the least that was found for a cut at the join, with the foreign atoms free to take any place on either face, so a fast crack may need more. The leads' atoms only relax after each such move, though that can rebuild a face. None comes from or goes to the bulk on parting, so the faces keep any vacancies of the join. The potentials relaxed 866 partings, and r²SCAN their best 6. Those came from two independent searches, whose works differed by 0.02 J/m² (0.4%). They tried other places for the foreign atoms only in cuts that ran among them or within about a plane of the nearest, though then from any depth, and only relaxed the other cuts. Each half keeps the stack's plane lattice, and was shaken and relaxed by r²SCAN, with no other search for reconstructions. The energies are single points with 24 k-points and 0.15 eV of smearing, extrapolated to none, each with a search for lower electronic states, which tries other magnetic orders in r²SCAN only. PBEsol and RPBE use r²SCAN's structures, scaled evenly to their own mean volume of the two leads."}, "checks_and_errors": {"resistance": "This method missed its lab check. On sharp joins of 27 pairs of elemental metals, the main method differed from the resistances measured in cold, mostly sputtered multilayers by a factor of 1.8 on average, with 16 too high, and several off by over threefold. A magnet counted by a quarter of the sum of its two spins' resistances. Without the 4 pairs that mix most in those samples the mean factor was 1.6. Where two pairs' measurements differ by over 75%, it ordered them rightly 83% of the time. Through a layer of h-BN it was many orders of magnitude under the one measurement, whose transferred sheet may not have been in clean contact. We found no usable measurement for a conducting liner, a residue or a compound's join. As a second code, SIESTA with TBtrans repeated 88 of our smaller junctions in PBEsol, on the same structures and by the same formula. Of those, 53 had a liner or residue, and 81 were drawn at random. It gave no result on 2 more. It hadn't finished 2 more. Our DFT code's whole resistance differed from SIESTA's by a median 1.9%, and by at most 17%.", "adhesion": "Works of adhesion missed our lab check, on 12 similar pairs, nearly all with Cu. Clean cells at 0 K differed from the measurements, most of which were made hot, by 99% of their size on average (10 too high).", "our_tests_of_these_stacks": "In 12 stacks, longer leads with refined k-points moved the resistance by under 4%, but by 9% through graphene. In eight, denser k-points moved the work by under 1%. The structure is far less sure. Nearly tied forms have differed twofold in resistance. In ten such joins a repeat of 1.6 to 2 times the area, with nearly the same amount, changed the resistance by a median 11% and by up to 33%. It changed the work by a median 11% and by up to 43%, except that the weakest join's doubled. Those changes include any misses of the searches. In 12 drawn at random, a search of twice the effort from another seed ended over 0.01 J/m² lower twice and higher twice, by up to 0.09 J/m² (about 4% of a typical work). ", "limits": "A join with foreign atoms is in the lowest form that was found with the conductors' faces free to rearrange, and not as a process would leave it. Leads of one conductor are aligned or twinned, so their clean join has no ordinary grain boundary and little or no resistance, whereas two conductors' has its own. The repeat is too small for wide islands. Semilocal functionals can make an oxide or a halide conduct too well."}, "layers_in_r²SCAN": {"lower Mo3Si": {"crystal": "A15", "surface_cells": 3, "principal_strains_in_the_plane_percent": [0.0, 0.0], "strain_along_the_normal_percent": 0.0}, "O": {"atoms": {"O": 2}, "atoms_per_nm2": 2.8, "range_of_their_heights_A": 1.13}, "upper Mo3Si": {"crystal": "A15", "surface_cells": 3, "principal_strains_in_the_plane_percent": [0.0, 0.0], "strain_along_the_normal_percent": 0.0, "least_angle_between_its_closest_rows_and_those_of_the_crystal_below_deg": 0}, "the_conductor's_atoms_at_the_join_beyond_two_perfect_faces": 0}, "resistance": {"by_method": {"r²SCAN": {"specific_resistance_fOhm_m2": 0.651, "conductance_per_fOhm_m2": 0.5282, "perfect_crystal's_ballistic_conductance_per_fOhm_m2": 0.805, "percent_of_channels_reflected": 34.4, "change_in_the_resistance_on_every_other_k_point_percent": -1.1}, "PBEsol": {"specific_resistance_fOhm_m2": 0.656, "conductance_per_fOhm_m2": 0.5228, "perfect_crystal's_ballistic_conductance_per_fOhm_m2": 0.796, "percent_of_channels_reflected": 34.3, "change_in_the_resistance_on_every_other_k_point_percent": -0.3}, "LAK": {"specific_resistance_fOhm_m2": 0.646, "conductance_per_fOhm_m2": 0.5354, "perfect_crystal's_ballistic_conductance_per_fOhm_m2": 0.818, "percent_of_channels_reflected": 34.6, "change_in_the_resistance_on_every_other_k_point_percent": -0.4}}, "range_across_methods_as_percent_of_their_mean": 1.6, "what_it_adds_to_a_via_of_10_by_10_nm_in_r²SCAN_ohm": 6.51}, "adhesion": {"the weakest cut": {"work_of_separation_J_m2": {"r²SCAN": 3.77, "PBEsol": 4.05, "RPBE": 3.09}, "O_atoms_on_each_half": {"lower": 2, "upper": 0}, "outer_layers_of_each_relaxed_half_ending_at_its_face": {"lower": "6 Mo + 3 Si / 3 Mo / 6 Mo + 3 Si / 2 Mo + 2 O", "upper": "6 Mo + 3 Si / 3 Mo / 6 Mo + 3 Si / 1 Mo"}, "work_functions_of_the_parted_faces_in_r²SCAN_eV": {"lower half": 4.3, "upper half": 4.44}}}, "other_low_forms": [{"r²SCAN_energy_over_the_given_form_J_m2": 0.045, "r²SCAN_specific_resistance_fOhm_m2": 0.707}, {"r²SCAN_energy_over_the_given_form_J_m2": 0.046, "r²SCAN_specific_resistance_fOhm_m2": 0.722}], "with_copper_for_comparison": {"Cu(111) | about 3 O atoms per nm² | Cu(111)": {"specific_resistance_fOhm_m2": {"r²SCAN": 0.345, "PBEsol": 0.337, "LAK": 0.352}, "work_of_separation_J_m2": {"r²SCAN": 2.54, "PBEsol": 2.65, "RPBE": 1.66}}}, "bonds_and_charges_in_r²SCAN": {"O": {"its_atoms": {"O": {"atoms": 2, "mean_bader_charge_e": -1.33}}, "their_neighbours": {"O-O": {"shortest_A": 2.32}, "O-Si": {"shortest_A": 1.68, "within_2.12_A": {"for_each_atom": 0.5, "mean_A": 1.68}}, "O-Mo": {"shortest_A": 1.98, "within_2.53_A": {"for_each_atom": 3.5, "mean_A": 2.01}}}, "the_leads'_atoms_that_it_touches_beyond_that_range": {"Mo": {"atoms": 6, "mean_bader_charge_e": 0.46}, "Si": {"atoms": 1, "mean_bader_charge_e": 0.27}}}, "the leads' deeper relaxed planes": {"lower Mo3Si": {"Mo": {"atoms": 18, "mean_bader_charge_e": 0.2}, "Si": {"atoms": 6, "mean_bader_charge_e": -0.61}}, "upper Mo3Si": {"Mo": {"atoms": 15, "mean_bader_charge_e": 0.21}, "Si": {"atoms": 6, "mean_bader_charge_e": -0.61}}}, "net_bader_charge_e_per_nm2": {"O": -3.7}}, "notes": ["From the bottom up, the repeat's layers of atoms around the O are 3 Mo / 6 Mo + 3 Si / 3 Mo / 6 Mo + 3 Si + 1 O / 3 Mo + 1 O / 6 Mo + 3 Si / 3 Mo / 6 Mo + 3 Si, with 1.2, 1.3, 1.2, 1.3, 1.3, 1.2 and 1.3 Å between their mean heights. The plane there that the fewest bonds between the leads' atoms cross has 69% as many as in the lower crystal, counting a bond as fading from 2.81 to 3.14 Å."], "structure": {"about": "The relaxed slab. Its first 24 atoms and its next 24 are perfect crystal, which the lower and the upper lead continue.", "cell_A": [[6.9069, 0.0, 0.0], [-3.4535, 10.3604, 0.0], [0.0, 0.0, 34.0]], "atoms_A": [["Mo", -2.59, 9.497, 10.163], ["Mo", 4.317, 2.59, 10.163], ["Mo", 0.863, 6.044, 10.163], ["Mo", -0.863, 7.77, 10.163], ["Mo", 6.044, 0.863, 10.163], ["Mo", 2.59, 4.317, 10.163], ["Si", 3.453, 0.0, 10.163], ["Si", 0.0, 3.453, 10.163], ["Si", 3.453, 6.907, 10.163], ["Mo", 1.727, 1.727, 8.942], ["Mo", -1.727, 5.18, 8.942], ["Mo", 1.727, 8.634, 8.942], ["Mo", -0.863, 9.497, 7.721], ["Mo", -0.863, 2.59, 7.721], ["Mo", 2.59, 6.044, 7.721], ["Mo", 4.317, 0.863, 7.721], ["Mo", 0.863, 4.317, 7.721], ["Mo", -2.59, 7.77, 7.721], ["Si", 0.0, 0.0, 7.721], ["Si", 3.453, 3.453, 7.721], ["Si", 0.0, 6.907, 7.721], ["Mo", 1.727, 1.727, 6.5], ["Mo", -1.727, 5.18, 6.5], ["Mo", 1.727, 8.634, 6.5], ["Mo", 5.106, 5.225, 23.832], ["Mo", 1.652, 8.678, 23.832], ["Mo", 1.652, 1.771, 23.832], ["Si", -0.074, 3.498, 25.053], ["Si", 3.379, 6.952, 25.053], ["Si", 3.379, 0.045, 25.053], ["Mo", 5.969, 0.908, 25.053], ["Mo", 2.516, 4.362, 25.053], ["Mo", -0.938, 7.815, 25.053], ["Mo", 4.242, 2.635, 25.053], ["Mo", 0.789, 6.088, 25.053], ["Mo", -2.664, 9.542, 25.053], ["Mo", 5.106, 5.225, 26.274], ["Mo", 1.652, 8.678, 26.274], ["Mo", 1.652, 1.771, 26.274], ["Si", 3.379, 3.498, 27.495], ["Si", -0.074, 6.952, 27.495], ["Si", 6.833, 0.045, 27.495], ["Mo", 0.789, 4.362, 27.495], ["Mo", 4.242, 7.815, 27.495], ["Mo", 4.242, 0.908, 27.495], ["Mo", 5.969, 2.635, 27.495], ["Mo", 2.516, 6.088, 27.495], ["Mo", -0.938, 9.542, 27.495], ["Mo", 1.746, 1.766, 16.338], ["Mo", 5.172, 5.162, 16.308], ["Mo", 1.656, 8.634, 16.278], ["Mo", -2.55, 9.51, 14.978], ["Mo", 4.321, 2.601, 15.097], ["Mo", 0.86, 6.037, 15.077], ["Mo", -0.871, 7.738, 14.982], ["Mo", 6.061, 0.88, 15.079], ["Mo", 2.586, 4.309, 15.097], ["Si", 3.488, 0.038, 15.018], ["Si", 0.004, 3.459, 15.106], ["Si", 3.42, 6.871, 14.995], ["Mo", 1.726, 1.736, 13.86], ["Mo", -1.72, 5.164, 13.845], ["Mo", 1.731, 8.632, 13.835], ["Mo", -0.86, 9.5, 12.604], ["Mo", -0.863, 2.598, 12.627], ["Mo", 2.591, 6.035, 12.608], ["Mo", 4.318, 0.869, 12.613], ["Mo", 0.863, 4.311, 12.625], ["Mo", -2.588, 7.766, 12.593], ["Si", -0.004, 0.012, 12.597], ["Si", 3.453, 3.45, 12.627], ["Si", 0.009, 6.896, 12.591], ["Mo", 1.728, 1.734, 11.416], ["Mo", -1.729, 5.172, 11.411], ["Mo", 1.727, 8.635, 11.398], ["Si", 3.426, 3.511, 17.612], ["Si", 0.057, 6.883, 17.543], ["Si", -0.016, 0.376, 17.534], ["Mo", 0.848, 4.345, 17.602], ["Mo", -2.467, 7.658, 17.255], ["Mo", 4.253, 0.93, 17.603], ["Mo", 5.978, 2.684, 17.61], ["Mo", 2.593, 6.053, 17.603], ["Mo", -0.774, 9.489, 17.314], ["Mo", 5.142, 5.246, 18.839], ["Mo", 1.571, 8.631, 18.976], ["Mo", 1.7, 1.765, 18.858], ["Si", -0.056, 3.503, 20.08], ["Si", 3.331, 6.893, 20.166], ["Si", 3.436, 0.083, 20.134], ["Mo", 5.983, 0.921, 20.135], ["Mo", 2.53, 4.355, 20.106], ["Mo", -0.948, 7.783, 20.334], ["Mo", 4.259, 2.653, 20.101], ["Mo", 0.778, 6.086, 20.108], ["Mo", -2.68, 9.596, 20.383], ["Mo", 5.123, 5.228, 21.329], ["Mo", 1.628, 8.66, 21.38], ["Mo", 1.654, 1.771, 21.338], ["Si", 3.385, 3.497, 22.599], ["Si", -0.056, 6.914, 22.66], ["Si", 6.803, 0.083, 22.685], ["Mo", 0.795, 4.341, 22.572], ["Mo", 4.23, 7.813, 22.642], ["Mo", 4.23, 0.912, 22.582], ["Mo", 5.967, 2.653, 22.574], ["Mo", 2.525, 6.079, 22.587], ["Mo", -0.932, 9.545, 22.636], ["O", 3.07, 9.101, 17.675], ["O", -1.843, 8.713, 18.806]]}, "run_times": ["r²SCAN relaxation of a bulk crystal, in our DFT code (8 atoms): 14 s on 16 vCPUs (Intel Xeon).", "r²SCAN relaxation of the bulk crystals on their common plane lattice, in our DFT code (8 atoms): 22 s on 16 vCPUs (Intel Xeon).", "search for the stack's forms with the learned potentials PET-MAD-XS and PET-MAD, 4 runs (110 atoms): 1,441 to 2,447 s each on 16 vCPUs (AMD EPYC, Intel Xeon).", "r²SCAN relaxation of the stack, in our DFT code, 12 runs (110 atoms): 566 to 1,694 s each on 16 vCPUs (AMD EPYC, Intel Xeon).", "r²SCAN single point, in our DFT code, 3 runs (110 atoms): 83 to 87 s each on one H100.", "search for the weakest cut with the learned potentials PET-MAD-XS and PET-MAD, 2 runs (110 atoms): 250 to 381 s each on 16 vCPUs (AMD EPYC).", "r²SCAN relaxation of one of the parted halves, in our DFT code, 12 runs (46 to 64 atoms): 78 to 361 s each on 16 vCPUs (AMD EPYC, Intel Xeon).", "r²SCAN single point, in our DFT code, 2 runs (46 to 64 atoms): 593 to 1,393 s each on 16 vCPUs (AMD EPYC, Intel Xeon).", "PBEsol relaxation of a bulk crystal, in our DFT code (8 atoms): 32 s on 16 vCPUs (Intel Xeon).", "PBEsol single point, in our DFT code, 2 runs (46 to 64 atoms): 453 to 607 s each on 16 vCPUs (Intel Xeon).", "RPBE relaxation of a bulk crystal, in our DFT code (8 atoms): 44 s on 16 vCPUs (Intel Xeon).", "RPBE single point, in our DFT code, 2 runs (46 to 64 atoms): 431 to 645 s each on 16 vCPUs (AMD EPYC, Intel Xeon).", "PBEsol single point, in our DFT code (110 atoms): 40 s on one H100.", "RPBE single point, in our DFT code (110 atoms): 36 s on one H100.", "r²SCAN transmission in our DFT code, 3 runs (242 atoms): 124 to 125 s each on one H100.", "PBEsol transmission in our DFT code (242 atoms): 118 s on one H100.", "LAK transmission in our DFT code (242 atoms): 143 s on one H100."]}